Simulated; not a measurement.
{"formula": "InAs", "space_group": "F-43m", "property": "the elastic constants, and the bulk, shear and Young's moduli", "method": {"name": "small strains, starting from the crystal as relaxed in vdW-DF-cx", "program": "VASP 6.6.1", "run_in": "vdW-DF-cx", "as_run": ["VASP strained the relaxed crystal, in vdW-DF-cx."], "in_general": "The cell is strained slightly along each independent direction, its atoms are relaxed, and the elastic constants are read from the stresses, in the ground state's own method and magnetic order. The moduli are Hill's means for a dense polycrystal at 0 K. They say how a perfect crystal gives at first, and nothing of when it yields or breaks. Our DFT code, VASP or ABINIT gives the forces and stresses, and our own scripts fit the constants to them. Outside our DFT code they also relax the atoms, and they correct VASP's stress for its cutoff."}, "notes": ["VASP strained the relaxed crystal, in vdW-DF-cx."], "structure": {"cell": {"a": 6.1}, "sites": [["In", "4a", 0, 0, 0], ["As", "4c", 0.25, 0.25, 0.25]], "relaxed_in": "vdW-DF-cx", "starting_structure": "a measured one from the Crystallography Open Database"}, "values": {"bulk_modulus_in_GPa": 54, "shear_modulus_in_GPa": 25, "Young's_modulus_in_GPa": 66}, "notes_on_the_results": {"notes": ["Elastic constants in GPa (atoms relaxed under strains of about 2%): C₁₁ = 76.1, C₁₂ = 43.5, C₄₄ = 34.2.", "A polycrystal, by Hill's mean: bulk modulus 54.4 GPa, shear modulus 25.4 GPa, Young's modulus 66.0 GPa, Poisson's ratio 0.30."]}, "run_times": {"this_calculation": ["The learned potential PET-OMat, finite-difference Hessian to precondition DFT's relaxation, 2 runs (2 atoms): 8 to 9 s each on 4 vCPUs (AMD EPYC).", "VASP, vdW-DF-cx relaxation in a fixed cell for the elastic constants, 2 runs (2 atoms, 19×19×19 k-mesh, 3 steps): 5.6 min each on 16 vCPUs (AMD EPYC).", "Together these used 3.0 vCPU-hours."]}}